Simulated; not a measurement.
{"formula": "Mg5HfPd6", "space_group": "Immm", "property": "relaxed structure and formation energy", "method": {"name": "r²SCAN", "program": "dft", "known_error": "On alloys and other crystals with few anions or none in our tests, it missed measured formation enthalpies by 0.05 eV per atom and volumes by 1.5% on average. Its competing phases and elements may have used any of our builds. Put on one zero, their energies agreed within 0.13 meV per atom in nine of ten, but about one magnetic run in fifty ended in another state."}, "notes": ["A learned potential took the relaxation's first steps, and DFT finished it. No distortion of lower symmetry was looked for, except any that an order of spins or orbitals brings, so the crystal may be unstable against one.", "The values with spin–orbit coupling rest on a further run, with no atom moved. All the others leave it out.", "The hull is built from a list of measured and predicted phases of these elements, in the same method. Most of those were relaxed by a learned potential and then loosely by DFT, which in a few left the potential's cell as it was.", "In our tests the cohesive energies of 22 transition metals missed by 0.4 eV per atom on average, and a compound carries its elements' errors in proportion.", "The states at the Fermi level are averaged over about 0.1 eV.", "A label such as Mg1 counts that element's sites, in the structure's order.", "The formation energy is relative to hcp Mg, hcp Hf and fcc Pd (ferromagnetic in r²SCAN, unlike the real metal; the moments lower that metal by about 10 meV per Pd atom).", "Our list of phases has no other structure of this formula, so none was compared."], "structure": {"cell": {"a": 4.555, "b": 6.321, "c": 13.542}, "sites": [["Mg", "2a", 0, 0, 0], ["Mg", "4i", 0, 0, 0.3307], ["Mg", "4j", 0.5, 0, 0.1666], ["Hf", "2d", 0.5, 0, 0.5], ["Pd", "4h", 0, 0.2487, 0.5], ["Pd", "8l", 0, 0.2527, 0.1647]], "relaxed_in": "r²SCAN", "before_relaxation": {"source": "a calculated one from the Alexandria database", "space_group": "Immm", "cell": {"a": 4.561, "b": 6.411, "c": 13.634}, "sites": [["Mg", "2a", 0, 0, 0], ["Mg", "4i", 0, 0, 0.3309], ["Mg", "4j", 0.5, 0, 0.1661], ["Hf", "2d", 0.5, 0, 0.5], ["Pd", "4h", 0, 0.2488, 0.5], ["Pd", "8l", 0, 0.2537, 0.1649]]}}, "values": {"formation_energy_eV_per_atom": -0.721, "energy_above_hull_meV_per_atom": 0, "cohesive_energy_eV_per_atom": 4.01, "band_gap_eV": 0.0, "states_at_fermi_level_per_eV_per_atom": 0.42, "unenhanced_sommerfeld_coefficient_mJ_per_K2_per_mol_of_atoms": 1.0, "density_g_per_cm3": 7.99, "volume_Å3_per_atom": 16.25, "magnetic_order": "none", "formation_energy_with_spin_orbit_eV_per_atom": -0.718, "band_gap_with_spin_orbit_eV": 0.0, "states_at_fermi_level_with_spin_orbit_per_eV_per_atom": 0.43, "dimensions_of_bonding": 3, "is_polar": false, "nearest_neighbours_Å": {"Hf–Pd": 2.72, "Mg–Pd": 2.74}, "neighbours": {"Mg1": "8 Pd (4 at 2.74 and 4 at 2.78 Å), 2 Hf at 3.16 Å and 4 Mg at 3.21 Å", "Mg2": "8 Pd (6 at 2.76 and 2 at 2.78 Å), 4 Mg (2 at 3.16 and 2 at 3.18 Å) and 2 Hf at 3.23 Å", "Mg3": "8 Pd (2 at 2.76, 2 at 2.77 and 4 at 2.78 Å) and 6 Mg (2 at 3.16, 2 at 3.18 and 2 at 3.21 Å)", "Hf": "8 Pd (4 at 2.72 and 4 at 2.77 Å) and 6 Mg (2 at 3.16 and 4 at 3.23 Å)", "Pd1": "6 Mg (2 at 2.76 and 4 at 2.78 Å), 2 Hf at 2.77 Å and 6 Pd (1 at 3.14, 1 at 3.18 and 4 at 3.19 Å)", "Pd2": "1 Hf at 2.72 Å, 7 Mg at 2.74 to 2.78 Å and 6 Pd (1 at 3.13, 3 at 3.19 and 2 at 3.25 Å)"}, "lowest_mixture_of_other_formulas": [{"formula": "MgPd", "space_group": "Pm-3m", "share_of_atoms": 0.5, "formation_energy_eV_per_atom": -0.717, "structure_is_from": "the Materials Project"}, {"formula": "Mg2HfPd3", "space_group": "Cmmm", "share_of_atoms": 0.5, "formation_energy_eV_per_atom": -0.72, "structure_is_by_analogy": true}], "energy_above_that_mixture_meV_per_atom": -2}, "notes_on_the_results": {"notes": ["The relaxed crystal is itself among the listed phases, one from Alexandria.", "No lower state came from starting with parallel spins."]}, "run_times": {"relaxation_and_ground_state": ["The learned potential PET-MAD, first guess at the structure, which DFT may not use (12 atoms): 12 s on 4 vCPUs (AMD EPYC).", "r²SCAN single point, 4 runs (12 atoms): from 11 s (48 k-points, spin-polarised) to 23 s (160 k-points, spin-polarised, light settings) on 4 vCPUs (AMD EPYC), summing to 61 s.", "r²SCAN single point (12 atoms, 480 k-points): 12 s on 16 vCPUs (AMD EPYC).", "r²SCAN relaxation, 2 runs (12 atoms): 13 s (192 k-points, 5 steps) and 21 s (480 k-points, 6 steps) on 16 vCPUs (AMD EPYC).", "r²SCAN single point with band energies (12 atoms, 240 k-points, bands at 220 k-points): 16 s on 16 vCPUs (AMD EPYC).", "r²SCAN single point with density of states (12 atoms, 135 k-points, 1,080-point k-mesh for the density of states): 13 s on 16 vCPUs (AMD EPYC).", "r²SCAN+SOC single point with density of states (12 atoms, 135 k-points, 1,080-point k-mesh for the density of states): 37 s on 16 vCPUs (AMD EPYC).", "Together these used 35 vCPU-minutes."]}}